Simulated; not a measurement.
{"formula": "BiSI", "space_group": "Pnma", "property": "an insulator's optical gap, which is its quasiparticle gap less the exciton's binding", "method": {"name": "G₀W₀ with the Wannier–Mott model, starting from the crystal as relaxed in r²SCAN+rVV10", "program": "dft", "as_run": ["Optical gap by G₀W₀, with the Wannier–Mott model in place of the Bethe–Salpeter equation, in the DFT code, from r²SCAN's states on its structure from r²SCAN+rVV10. Spin–orbit coupling, phonons and the ions' screening are left out."], "by_quantity": ["optical gap: G₀W₀ and the Wannier–Mott model, for the lowest exciton, which may be dark or indirect; with the binding by the Wannier–Mott model"], "in_general": "The lowest singlet exciton's binding energy is taken off G₀W₀'s gap from r²SCAN, which copper can make 1 eV too low. Spin–orbit coupling, phonons and the ions' screening are left out. The result missed 45 measured optical gaps above 3 eV by 0.4 eV on average, against HSE06's 0.8. It was 0.3 eV too high in d⁰ and f⁰ oxides under 5 eV, probably partly because our basis is incomplete, and averaged 0.3 too low above 5 eV. The DFT code calculates the quasiparticle levels and solves the equation. Our own scripts extrapolate both in k-points and basis, subtract the binding from the gap, and use the Wannier–Mott formula for an exciton that is too wide.", "caveats": ["No parameter was fitted to measurement, but r²SCAN is G₀W₀'s usual start here because it came nearest to measured gaps in tests, which may have included this crystal."]}, "notes": ["Optical gap by G₀W₀, with the Wannier–Mott model in place of the Bethe–Salpeter equation, in the DFT code, from r²SCAN's states on its structure from r²SCAN+rVV10. Spin–orbit coupling, phonons and the ions' screening are left out."], "values": {"optical_gap_by_G₀W₀_and_the_Wannier–Mott_model_in_eV": "2.63 (with the binding by the Wannier–Mott model)", "energy_of_the_lowest_direct_exciton_by_G₀W₀_and_the_Wannier–Mott_model_in_eV": 2.64, "excess_of_the_least_direct_gap_over_the_band_gap_by_G₀W₀_before_the_exciton_in_eV": 0.01, "binding_energy_of_the_exciton_that_the_optical_gap_counts_in_eV": "0.06 (by the Wannier–Mott model)", "band_gap_by_G₀W₀_before_the_exciton_in_eV": 2.69, "is_found_to_have_a_dark_or_weak_lowest_exciton_with_no_bright_line_within_0.4_eV_(counted_as_no_if_its_brightness_isn't_calculated)": false}, "structure": {"cell": {"a": 8.578, "b": 4.174, "c": 10.357}, "sites": [["Bi", "4c", 0.1298, 0.25, 0.1232], ["S", "4c", 0.3409, 0.25, 0.4521], ["I", "4c", 0.5094, 0.25, 0.8287]], "relaxed_in": "r²SCAN+rVV10", "starting_structure": "a measured one from the Crystallography Open Database"}, "notes_on_the_results": {"notes": ["Band gap by G₀W₀: 2.69 eV, indirect, from a point near k = (0, 0, 0.41) to a point near k = (0.21, 0, 0.41). At their nearest, the two edges' k-points lie 0.16 Å⁻¹ apart. The least direct gap is 2.70 eV, at a point near k = (0.2, 0, 0.39). Other k-points, in another valley or along a flat band, lie so near an edge in energy that whether the gap is direct is too close to tell. Taken at face value, the valence band is 0.01 eV lower at a point near k = (0.33, 0, 0.22) than at a point near k = (0, 0, 0.41). Here k is in the reciprocal axes of the conventional cell.", "The bands' curvature at r²SCAN's least direct gap suggests an exciton with a radius of 15 Å, too wide for the equation's k-meshes, so the equation wasn't tried. The Wannier–Mott model stands in, with r²SCAN's masses and an electronic permittivity of 8.66 by perturbation theory. It gives a binding energy of 0.06 eV. The exciton's brightness isn't calculated.", "Optical gap: 2.63 eV, with a numerical error of about 0.07 eV. The binding energy is taken off the band gap, which lies a little under the least direct one.", "Spin–orbit coupling narrows r²SCAN's gap by 0.76 eV, which isn't included."], "on_the_method": {"caveats": ["The bands' curvature at r²SCAN's least direct gap suggests an exciton with a radius of 15 Å, too wide for the equation's k-meshes, so the equation wasn't tried. The Wannier–Mott model stands in, with r²SCAN's masses and an electronic permittivity of 8.66 by perturbation theory. It gives a binding energy of 0.06 eV."], "uncertainty_of_the_calculation": {"optical gap": "0.07 eV"}}}, "run_times": {"this_calculation": ["G₀W₀@r²SCAN quasiparticle energies with their ground state, 4 runs (12 atoms): from 12 s (2 k-points, 918 bands, 100 eV screening cutoff) to 95 s (2 k-points, 1,877 bands, 165 eV screening cutoff) on 4 vCPUs, summing to 3.1 min.", "G₀W₀@r²SCAN quasiparticle energies with their ground state, 2 runs (12 atoms): 52 s (20 k-points, 918 bands, 100 eV screening cutoff) and 67 s (2 k-points, 3,622 bands, 260 eV screening cutoff) on 16 vCPUs.", "r²SCAN+rVV10 single point with band energies (12 atoms, 36 k-points, bands at 9 k-points): 22 s on 4 vCPUs (Intel Xeon).", "r²SCAN single point, 2 runs (12 atoms): 9 s (36 k-points) and 15 s (120 k-points) on 4 vCPUs (AMD EPYC).", "r²SCAN single point with band energies, 3 runs (12 atoms): from 9 s (36 k-points, bands at 67 k-points) to 12 s (120 k-points, bands at 53 k-points) on 16 vCPUs, summing to 31 s.", "r²SCAN single point with band energies, 4 runs (12 atoms): from 10 s (36 k-points, bands at 5 k-points) to 13 s (120 k-points, bands at 1 k-point) on 4 vCPUs, summing to 47 s.", "r²SCAN DFPT permittivity and Born charges with their ground state (12 atoms, 72 k-points, 672-point k-mesh for the field's response in a reduced basis): 2.6 min on 16 vCPUs (AMD EPYC).", "r²SCAN+SOC single point with band energies (12 atoms, 36 k-points, with a search for the band edges over many further k-points): 13 s on 16 vCPUs (AMD EPYC).", "Together these used 1.7 vCPU-hours."]}}